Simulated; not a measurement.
{"material": "A free film of polar orthorhombic (Pca2₁) HfO2 with (010) faces, 6 layers of cations thick, in a 2×1 cell, at its crystal's own lattice, bare, doped with 1 × (2 Al for Hf and 1 O vacancy) in the cell", "series": ["A free film of HfO2, 6 layers of cations thick, with 4 in each, at its crystal's own lattice, doped with 1 × (2 Al for Hf and 1 O vacancy) in the cell. What changes is the phase and its face.", "A free film of polar orthorhombic (Pca2₁) HfO2 with (010) faces, 6 layers of cations thick, in a 2×1 cell, at its crystal's own lattice, bare, doped with 1 × (a dopant's neutral group) in the cell. What changes is the dopant.", "A free film of a compound in the phase polar orthorhombic (Pca2₁) with (010) faces, 6 layers of cations thick, in a 2×1 cell, at its crystal's own lattice, bare, doped with 1 × (2 Al for the host's cation and 1 O vacancy) in the cell. What changes is the compound."], "method": "Plane-wave PAW DFT in VASP 6.6.1, with static nuclei and a 600 eV cutoff, on a neutral periodic film of Hf22Al2O47 with 14 Å of vacuum and a dipole correction. It was cut from the crystal's r²SCAN+rVV10 structure (indexed on a cell of 5.225, 5.015 and 5.038 Å at 90.0°, 90.0° and 90.0°), with a face of 10.076 × 5.225 Å at 90.0°. Energies are on a 1×2 k-mesh that is shifted off Γ. Levels are on a 1×2 one with Γ, which can miss a band's edge, and so are HSE06's energies, as differences from r²SCAN+rVV10's. One-shot HSE06 is HSE06's energy and levels on r²SCAN+rVV10's orbitals, without self-consistency. There is no vibrational energy, substrate or electrode. The cell has 24 cation sites, 4 in each layer, so the dopants aren't dilute. At each depth the learned potential PET-MAD, with an electrostatic term of ours, searched their sites and surroundings, from the undoped film's r²SCAN+rVV10 structure. The dopants stay in the named layers of cations, or for an anion beside them, and anything that only balances their charge may lie about a layer further. The middle is only 2 layers under a face's, so it isn't the bulk. It is both central layers, which dopants may share, so the sign of the vacuum's step there can depend on which the search took. r²SCAN+rVV10 relaxed the lowest few, with every atom free and steps from PET-MAD, and the other functionals' values are single points on the lowest that keeps the phase, or failing that the lowest. For the solution energy the undoped film takes up 2 cations of corundum and gives off 2 cations of monoclinic HfO2. By our own mark, a doped film keeps its phase if the bonds of the half of its cations that lie furthest from the dopants are, as vectors, within 0.16 Å of the undoped film's on average.", "known_errors": ["r²SCAN+rVV10's segregation energies, against 4 estimated from annealed surfaces (Y in ZrO2 and Al2O3, Ca in MgO and Mg in Al2O3): 143% off on average (our mark is 50%), and 3 are too large in size; 4 of 4 have the right sign. This missed our marks. Their trends across dopants, and the solution energies, are unchecked.", "The crystals' ionisation energies in HSE06, one-shot or self-consistent, against 9 from photoemission on oxides and GaN: 7% off on average (our mark is 10%), and 3 are too large in size; the changes between them are 71% off (mark 50%), and 24 of 27 go the right way. This missed our marks.", "A search with twice the effort, from another seed, found a lower form, by over 0.05 eV a cell, in 3 of 35 of the dopants' depths that keep their phase. The largest gain was 1.05 eV a cell, or 70% of their mean solution energy.", "In PBEsol, Quantum ESPRESSO's energies for each area differ from VASP's by 1.1% on average, in 82 of our bare films.", "On average over the 348 of our bare HfO2 films that had both, one-shot HSE06 differs from self-consistent HSE06 by 0.3% in the energy for each area, +0.05 eV (+0.6%) in the ionisation energy and +0.13 eV (+2.5%) in the gap.", "Another code, our DFT code, with its own PAW files, puts the polar, antipolar and tetragonal crystals' r²SCAN+rVV10 energies over the monoclinic's within 2.1 meV per cation of VASP's, and within 3.5%.", "A dopant's own empty level may be further off. One-shot gaps are wider than self-consistent ones by 10% in TiO2, 32% in CeO2, and within 5% of them in our other compounds that had both.", "A doped film often has several nearly tied forms, and which is lowest can change the vacuum's step by 1 eV, or as much as its whole size."], "doubts": ["Some of these results are doubtful; see the notes after them."], "thickness_at_the_crystal's_density_nm": 1.5, "segregation_energy_eV_per_Al": {"about": "The film's energy with the dopants there, over that with them in its middle.", "in the top layer": {"r²SCAN+rVV10": -0.558, "r²SCAN": -0.49, "PBEsol": -0.391, "LDA": -0.48, "one-shot HSE06": -0.457, "methods_agree_on_the_sign": "yes"}, "in the second layer": {"r²SCAN+rVV10": -0.179, "r²SCAN": -0.155, "PBEsol": -0.093, "LDA": -0.083, "one-shot HSE06": -0.135, "methods_agree_on_the_sign": "yes"}}, "about_the_edges": "Against the vacuum beside each face. The film's own edges are its last filled and first empty levels, wherever in the film they lie.", "the_undoped_film's_own_edges_eV": {"r²SCAN+rVV10": {"top": {"ionisation_energy": 8.13, "electron_affinity": 3.77}, "bottom": {"ionisation_energy": 8.1, "electron_affinity": 3.74}, "gap": 4.36}, "one-shot HSE06": {"top": {"ionisation_energy": 8.9, "electron_affinity": 3.35}, "bottom": {"ionisation_energy": 8.87, "electron_affinity": 3.31}, "gap": 5.56}}, "about_the_sites": "Coordinations are Hoppe's effective ones, with their weighted bond lengths, and charges are Bader's. A vacancy's place is the undoped film's O site that is left over when the others are paired with the doped film's anions. Those often move so that two or more sites share the vacancy, and another of them, a few Å away, could then as well have been given.", "with_the_dopants": {"in the top layer": {"search": "PET-MAD relaxed 817 starts, of which 0 left the phase, and r²SCAN+rVV10 relaxed 3. Of PET-MAD's starts, 6 came from the forms that like dopants or hosts take. The others ended +0.05 and +0.06 eV from this one.", "r²SCAN+rVV10_change_in_the_bonds_far_from_them_A": 0.01, "that_change_in_each_layer_from_the_top_A": [0.53, 0.19, 0.06, 0.02, 0.01, 0.01], "solution_energy_eV_per_Al": {"r²SCAN+rVV10": 0.147, "r²SCAN": 0.128, "PBEsol": 0.208, "LDA": 0.253, "one-shot HSE06": 0.137, "methods_agree_on_the_sign": "yes"}, "change_from_the_undoped_film_in_the_top's_vacuum_over_the_bottom's_eV": {"r²SCAN+rVV10": -0.27, "r²SCAN": -0.27, "PBEsol": -0.24, "LDA": -0.25}, "the_film's_own_edges_eV": {"r²SCAN+rVV10": {"top": {"ionisation_energy": 7.81, "electron_affinity": 3.48}, "bottom": {"ionisation_energy": 8.05, "electron_affinity": 3.71}, "gap": 4.34}, "one-shot HSE06": {"top": {"ionisation_energy": 8.61, "electron_affinity": 3.05}, "bottom": {"ionisation_energy": 8.85, "electron_affinity": 3.29}, "gap": 5.56}}, "r²SCAN+rVV10_sites": [{"what": "Al", "depth_under_the_top_layer_A": 0.02, "coordination": 4.0, "bond_A": 1.777, "bader_charge_e": 2.48}, {"what": "Al", "depth_under_the_top_layer_A": 0.21, "distances_to_those_before_A": [3.25], "coordination": 4.0, "bond_A": 1.777, "bader_charge_e": 2.48}, {"what": "O vacancy", "depth_under_the_top_layer_A": -1.36, "distances_to_those_before_A": [2.17, 2.34]}]}, "in the second layer": {"search": "PET-MAD relaxed 921 starts, of which 28 left the phase, and r²SCAN+rVV10 relaxed 1. Of PET-MAD's starts, 10 came from the forms that like dopants or hosts take.", "r²SCAN+rVV10_change_in_the_bonds_far_from_them_A": 0.02, "that_change_in_each_layer_from_the_top_A": [0.35, 0.45, 0.12, 0.03, 0.01, 0.0], "solution_energy_eV_per_Al": {"r²SCAN+rVV10": 0.526, "r²SCAN": 0.463, "PBEsol": 0.506, "LDA": 0.65, "one-shot HSE06": 0.459, "methods_agree_on_the_sign": "yes"}, "change_from_the_undoped_film_in_the_top's_vacuum_over_the_bottom's_eV": {"r²SCAN+rVV10": -0.39, "r²SCAN": -0.39, "PBEsol": -0.38, "LDA": -0.38}, "the_film's_own_edges_eV": {"r²SCAN+rVV10": {"top": {"ionisation_energy": 7.75, "electron_affinity": 3.45}, "bottom": {"ionisation_energy": 8.11, "electron_affinity": 3.81}, "gap": 4.31}, "one-shot HSE06": {"top": {"ionisation_energy": 8.53, "electron_affinity": 3.09}, "bottom": {"ionisation_energy": 8.89, "electron_affinity": 3.45}, "gap": 5.44}}, "r²SCAN+rVV10_sites": [{"what": "Al", "depth_under_the_top_layer_A": 2.8, "coordination": 4.0, "bond_A": 1.76, "bader_charge_e": 2.47}, {"what": "Al", "depth_under_the_top_layer_A": 2.4, "distances_to_those_before_A": [3.22], "coordination": 5.0, "bond_A": 1.905, "bader_charge_e": 2.51}, {"what": "O vacancy", "depth_under_the_top_layer_A": 1.11, "distances_to_those_before_A": [2.25, 2.14]}]}, "in the middle": {"search": "PET-MAD relaxed 1112 starts, of which 169 left the phase, and r²SCAN+rVV10 relaxed 4. Of PET-MAD's starts, 12 came from the forms that like dopants or hosts take. The others ended -0.29 (out of the phase), +0.20 and +0.26 eV from this one.", "r²SCAN+rVV10_change_in_the_bonds_far_from_them_A": 0.09, "that_change_in_each_layer_from_the_top_A": [0.03, 0.12, 0.25, 0.53, 0.32, 0.11], "solution_energy_eV_per_Al": {"r²SCAN+rVV10": 0.705, "r²SCAN": 0.618, "PBEsol": 0.599, "LDA": 0.733, "one-shot HSE06": 0.594, "methods_agree_on_the_sign": "yes"}, "change_from_the_undoped_film_in_the_top's_vacuum_over_the_bottom's_eV": {"r²SCAN+rVV10": 0.25, "r²SCAN": 0.25, "PBEsol": 0.23, "LDA": 0.23}, "the_film's_own_edges_eV": {"r²SCAN+rVV10": {"top": {"ionisation_energy": 8.16, "electron_affinity": 4.25}, "bottom": {"ionisation_energy": 7.88, "electron_affinity": 3.97}, "gap": 3.91}, "one-shot HSE06": {"top": {"ionisation_energy": 8.93, "electron_affinity": 3.78}, "bottom": {"ionisation_energy": 8.65, "electron_affinity": 3.5}, "gap": 5.15}}, "r²SCAN+rVV10_sites": [{"what": "Al", "depth_under_the_top_layer_A": 7.18, "coordination": 4.7, "bond_A": 1.851, "bader_charge_e": 2.5}, {"what": "Al", "depth_under_the_top_layer_A": 7.41, "distances_to_those_before_A": [3.37], "coordination": 4.7, "bond_A": 1.855, "bader_charge_e": 2.5}, {"what": "O vacancy", "depth_under_the_top_layer_A": 8.34, "distances_to_those_before_A": [4.94, 2.12]}]}}, "r²SCAN+rVV10_structure_with_the_dopants_in_the_top_layer": {"cell_A": [[10.076, 0.0, 0.0], [0.0, 5.225, 0.0], [0.0, 0.0, 28.8]], "fractional_positions": {"O": "0.4531 0.3406 0.7571; 0.7261 0.7395 0.7545; 0.0245 0.7322 0.7516; 0.2417 0.9402 0.6990; 0.7354 0.2252 0.6932; 0.2511 0.4290 0.6857; 0.9866 0.2013 0.6836; 0.5108 0.7101 0.6775; 0.4806 0.2027 0.6747; 0.7633 0.7214 0.6672; 0.0193 0.7258 0.6643; 0.7999 0.1146 0.6047; 0.3031 0.1549 0.6046; 0.0467 0.3595 0.6012; 0.5666 0.3213 0.5991; 0.5299 0.8059 0.5876; 0.2856 0.6534 0.5828; 0.0551 0.8771 0.5773; 0.8079 0.6193 0.5771; 0.2484 0.2724 0.5116; 0.4986 0.2235 0.5113; 0.7487 0.2533 0.5103; 0.9966 0.2352 0.5102; 0.5003 0.7366 0.5002; 0.2497 0.7742 0.4980; 0.7483 0.7597 0.4968; 0.9975 0.7330 0.4955; 0.5605 0.3767 0.4323; 0.8087 0.1203 0.4284; 0.0434 0.3624 0.4282; 0.2899 0.1729 0.4255; 0.3158 0.6632 0.4095; 0.7987 0.6342 0.4038; 0.0569 0.8743 0.4036; 0.5515 0.8762 0.4026; 0.4971 0.2619 0.3428; 0.7441 0.2381 0.3422; 0.2441 0.2719 0.3333; 0.9986 0.6188 0.3320; 0.2364 0.7791 0.3298; 0.4908 0.7395 0.3184; 0.7455 0.7432 0.3178; 0.9773 0.1136 0.3069; 0.4545 0.1927 0.2574; 0.7330 0.2189 0.2504; 0.2376 0.6360 0.2454; 0.9544 0.6408 0.2429", "Hf": "0.6084 0.4906 0.7240; 0.8784 0.8965 0.7174; 0.6246 0.9994 0.6419; 0.8755 0.4352 0.6391; 0.1247 0.0562 0.6373; 0.4081 0.4931 0.6301; 0.3693 0.9709 0.5466; 0.8749 0.9616 0.5453; 0.1181 0.5388 0.5445; 0.6318 0.5231 0.5433; 0.3796 0.4706 0.4667; 0.1194 0.0347 0.4639; 0.8692 0.4590 0.4621; 0.6274 0.0277 0.4616; 0.1506 0.5202 0.3776; 0.6202 0.5413 0.3704; 0.3655 0.9871 0.3688; 0.8788 0.9401 0.3670; 0.6098 0.0552 0.2934; 0.3610 0.4736 0.2882; 0.8585 0.4211 0.2867; 0.0897 0.8195 0.2776", "Al": "0.3504 0.1919 0.7158; 0.1420 0.6642 0.7091"}}, "notes_on_the_results": {"doubts": ["The film with the dopants in the middle is only metastable. Another, in which the bonds far from them change by 0.24 Å, lies 0.29 eV a cell lower in r²SCAN+rVV10. No barrier towards the lower film was calculated, so this one may only rest on a shoulder on the way there.", "The undoped film may have such a lower form too, whether or not its own record has found one, so this doesn't show that the dopants cause it."]}, "run_times": ["a crystal's r²SCAN+rVV10 relaxation in VASP, with steps from PET-MAD, 7 runs (10 to 12 atoms): 264 to 519 s each on 8 vCPUs (AMD EPYC).", "a search of the faces with the learned potential PET-MAD, 4 runs (36 to 72 atoms): 121 to 389 s each on 16 vCPUs (AMD EPYC, Intel Xeon).", "a film's r²SCAN+rVV10 relaxation in VASP, with steps from PET-MAD, 17 runs (36 to 72 atoms): 500 to 2,039 s each on 16 vCPUs (AMD EPYC, Intel Xeon).", "a crystal's r²SCAN+rVV10 relaxation in VASP, with steps from PET-MAD, 3 runs (12 to 24 atoms): 415 to 482 s each on 16 vCPUs (AMD EPYC).", "a search of the dopants' sites with the learned potential PET-MAD, 12 runs (71 atoms): 232 to 1,916 s each on 32 vCPUs (AMD EPYC, Intel Xeon).", "a search of the dopants' sites with the learned potential PET-MAD, 9 runs (71 atoms): 19 to 159 s each on 8 vCPUs (AMD EPYC, Intel Xeon).", "a film's single points in VASP, in r²SCAN+rVV10, r²SCAN, PBEsol and the LDA, with Bader's charges by critic2, 4 runs (71 to 72 atoms): 1,163 to 1,814 s each on 16 vCPUs (AMD EPYC).", "a film's one-shot HSE06 single point in VASP, after one in r²SCAN+rVV10, 4 runs (71 to 72 atoms): 769 to 1,722 s each on 16 vCPUs (AMD EPYC, Intel Xeon).", "a crystal's single points in VASP, in r²SCAN+rVV10, r²SCAN, PBEsol and the LDA, with Bader's charges by critic2, 2 runs (10 to 24 atoms): 283 to 393 s each on 8 vCPUs (AMD EPYC).", "a crystal's one-shot HSE06 single point in VASP, after one in r²SCAN+rVV10, 3 runs (10 to 24 atoms): 135 to 187 s each on 8 vCPUs (AMD EPYC).", "a crystal's single points in VASP, in r²SCAN+rVV10, r²SCAN, PBEsol and the LDA, with Bader's charges by critic2 (12 atoms): 176 s on 16 vCPUs (AMD EPYC)."]}